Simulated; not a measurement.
{"series": "The Zr adatom on Zr2Si (CuAl2 type)", "what_changes": "the face", "about": "These values are gathered from the members' own records, and the series may have further members that aren't given here. A pair of members is compared in the methods that have both. The methods disagree on it if two put it in opposite orders, each by more than any stated margin, and it's otherwise too close to tell if one is within that margin. Signs are counted likewise. A percentage is null where the mean size is within the margin. Agreement between methods doesn't show that they're right.", "quantities": [{"quantity": "its migration barrier in the easiest direction, in eV", "methods_and_checks": ["Plane-wave DFT, on the structures of each member's meta-GGA, which began from a learned potential's search. PBEsol and RPBE are single points. A migration barrier is the highest saddle of the lowest route found on which the defect advances without end, over the lowest form that has the same atoms, which needn't lie on that route. The faces are bare and relaxed, and are ideal cuts unless a note says otherwise. A plane's energy here is the mean of an ideal cut's two sides, so a single face of another plane can be lower. This method missed its lab check. The main method differed from 11 measured barriers of a metal's own adatom, on faces of Al, Cu, Ir, Rh and W, by 22% on average (9 too high), and gave no value for 1 more. Our limit for passing is 20%. Vacancies, formation energies and compounds' faces are unchecked."], "members": [{"member": "(101)"}, {"member": "(110)"}, {"member": "(211)"}]}, {"quantity": "its activation energy in the easiest direction, with its effective formation from the bulk at the exact composition, in eV", "methods_and_checks": ["Plane-wave DFT, on the structures of each member's meta-GGA, which began from a learned potential's search. PBEsol and RPBE are single points. A migration barrier is the highest saddle of the lowest route found on which the defect advances without end, over the lowest form that has the same atoms, which needn't lie on that route. The faces are bare and relaxed, and are ideal cuts unless a note says otherwise. A plane's energy here is the mean of an ideal cut's two sides, so a single face of another plane can be lower. This method missed its lab check. The main method differed from 11 measured barriers of a metal's own adatom, on faces of Al, Cu, Ir, Rh and W, by 22% on average (9 too high), and gave no value for 1 more. Our limit for passing is 20%. Vacancies, formation energies and compounds' faces are unchecked."], "members": [{"member": "(101)"}, {"member": "(110)"}, {"member": "(211)"}]}]}